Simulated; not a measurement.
{"formula": "Rb3SeF", "space_group": "Pm-3m", "property": "spin–orbit splittings at the band edges", "method": {"name": "r²SCAN with spin–orbit coupling", "program": "dft", "known_error": "In our tests on 11 semiconductors with no atom heavier than tellurium, r²SCAN's split-off energies were typically 5% under the measured ones (in Carrier and Wei, arXiv:cond-mat/0403409), while its gaps are usually too narrow, and its spin splittings have had only one test against measurement (Sakano et al., arXiv:1205.3005)."}, "notes": ["The bands, and so the gap, were made self-consistent with spin–orbit coupling, with no atom moved.", "The crystal has an inversion, which with time reversal keeps every level twofold, so no band's spins are split.", "The remaining notes are on the crystal's structure and ground state.", "The gap in r²SCAN+rVV10 is typically 20 to 30% too narrow, by our tests."], "values": {"r²SCAN_gap_without_the_coupling_eV": 2.71, "r²SCAN_gap_with_the_coupling_eV": 2.61, "valence_top_at": "Γ", "conduction_bottom_at": "Γ", "valence_split_off_energy_eV": 0.32, "valence_spin_splitting_meV": 0, "valence_spin_splitting_coefficient_α_eV_Å": 0, "conduction_spin_splitting_meV": 0, "conduction_spin_splitting_coefficient_α_eV_Å": 0}, "structure": {"cell": {"a": 5.325}, "sites": [["Rb", "3c", 0, 0.5, 0.5], ["Se", "1a", 0, 0, 0], ["F", "1b", 0.5, 0.5, 0.5]], "relaxed_in": "r²SCAN+rVV10", "starting_structure": "a calculated one from the Alexandria database"}, "ground_state": {"method": "r²SCAN+rVV10", "program": "dft", "energy_above_hull_meV_per_atom": 0, "magnetic_order": "none"}, "notes_on_the_results": {"notes": ["Without the coupling, the valence edge at Γ is a threefold level. With it, the edge there is fourfold, counting spins, and a twofold level lies 317 meV lower, which is the split-off energy.", "Without the coupling, the conduction edge isn't a threefold level that lies clear of the other bands, so it gets no split-off energy."]}, "run_times": {"this_property": ["r²SCAN single point, 2 runs (5 atoms): 4 s (54 k-points) and 5 s (256 k-points) on 4 vCPUs (Intel Xeon).", "r²SCAN single point with band energies, 2 runs (5 atoms, 54 k-points): 5 s (bands at 2 k-points) and 14 s (bands at 36 k-points) on 4 vCPUs (Intel Xeon).", "r²SCAN+SOC single point with band energies (5 atoms, 54 k-points, with a search for the band edges over many further k-points): 3 s on 16 vCPUs (AMD EPYC).", "Together these used 2.7 vCPU-minutes."]}}